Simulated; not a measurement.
{"formula": "PtIn4", "space_group": "I4/mmm", "property": "relaxed structure and formation energy", "method": {"name": "r²SCAN", "program": "dft", "known_error": "On alloys and other crystals with few anions or none in our tests, it missed measured formation enthalpies by 0.05 eV per atom and volumes by 1.5% on average. Its competing phases and elements may have used any of our builds. Put on one zero, their energies agreed within 0.13 meV per atom in nine of ten, but about one magnetic run in fifty ended in another state."}, "notes": ["The hull is built from a list of measured and predicted phases of these elements, in the same method. Most of those were relaxed by a learned potential and then loosely by DFT, which in a few left the potential's cell as it was.", "In our tests the cohesive energies of 22 transition metals missed by 0.4 eV per atom on average, and a compound carries its elements' errors in proportion.", "The states at the Fermi level are averaged over about 0.1 eV.", "The formation energy is relative to fcc Pt and tetragonal In."], "values": {"formation_energy_eV_per_atom": -0.329, "energy_above_hull_meV_per_atom": 44, "cohesive_energy_eV_per_atom": 3.38, "band_gap_eV": 0.0, "states_at_fermi_level_per_eV_per_atom": 0.42, "unenhanced_sommerfeld_coefficient_mJ_per_K2_per_mol_of_atoms": 0.99, "density_g_per_cm3": 8.82, "volume_Å3_per_atom": 24.65, "magnetic_order": "none", "formation_energy_with_spin_orbit_eV_per_atom": -0.321, "band_gap_with_spin_orbit_eV": 0.0, "states_at_fermi_level_with_spin_orbit_per_eV_per_atom": 0.42, "dimensions_of_bonding": 3, "is_polar": false, "nearest_neighbours_Å": {"Pt–In": 2.76}, "neighbours": {"Pt": "8 In at 2.76 Å [cube]", "In": "2 Pt at 2.76 Å and 6 In (1 at 2.92, 4 at 3.16 and 1 at 3.26 Å)"}, "lowest_mixture_of_other_formulas": [{"formula": "PtIn2", "space_group": "Fm-3m", "share_of_atoms": 0.6, "formation_energy_eV_per_atom": -0.608, "structure_is_from": "the Materials Project"}, {"formula": "In", "space_group": "Cmce", "share_of_atoms": 0.4, "formation_energy_eV_per_atom": -0.019, "lies_below_the_elements_reference": true, "structure_is_by_analogy": true}], "energy_above_that_mixture_meV_per_atom": 43}, "structure": {"cell": {"a": 4.463, "c": 12.372}, "sites": [["Pt", "2a", 0, 0, 0], ["In", "8g", 0, 0.5, 0.1318]], "relaxed_in": "r²SCAN", "before_relaxation": {"source": "a calculated one from the Alexandria database", "space_group": "Ccce", "origin_choice": 2, "cell": {"a": 6.348, "b": 12.168, "c": 6.349}, "sites": [["Pt", "4a", 0, 0.25, 0.25], ["In", "16i", 0.1863, 0.1198, 0.5657]]}}, "notes_on_the_results": {"notes": ["DFT reaches this structure both by itself and after a learned potential has taken the relaxation's first steps. No distortion of lower symmetry was looked for, except any that an order of spins or orbitals brings, so the crystal may be unstable against one.", "The values with spin–orbit coupling rest on a further run, with no atom moved. All the others leave it out. The coupling's change in the states at the Fermi level is only rough, above all near a band's edge, since its tetrahedra aren't corrected for the bands' curvature.", "The crystal's relaxation began in space group Ccce with 10 atoms in the primitive cell, and ended within 0.03 Å of the higher symmetry of space group I4/mmm.", "The crystal lies 44 meV per atom above another structure of this formula, one from our own calculations in space group R-3m. That structure has a formation energy of −0.373 eV per atom and 24.7 Å³ per atom, and is listed with 5 atoms in its primitive cell. On its own mesh of k-points, that structure's gap is zero in r²SCAN.", "No moments survive from a start with parallel spins."]}, "run_times": {"relaxation_and_ground_state": ["The learned potential PET-MAD, first guess at the structure, which DFT may not use (10 atoms): 14 s on 4 vCPUs (Intel Xeon).", "r²SCAN single point, 8 runs: from 5 s (5 atoms, 256 k-points, light settings) to 15 s (10 atoms, 128 k-points, spin-polarised, light settings) on 4 vCPUs (Intel Xeon), summing to 76 s.", "r²SCAN relaxation, 4 runs: from 9 s (5 atoms, 800 k-points, 5 steps) to 14 s (10 atoms, 360 k-points, 6 steps) on 16 vCPUs (Intel Xeon), summing to 45 s.", "r²SCAN relaxation, 2 runs: 11 s (5 atoms, 288 k-points, 5 steps) and 22 s (10 atoms, 72 k-points, 8 steps) on 4 vCPUs (Intel Xeon).", "r²SCAN single point with band energies (5 atoms, 400 k-points, bands at 172 k-points): 12 s on 4 vCPUs (Intel Xeon).", "r²SCAN single point with density of states (5 atoms, 147 k-points, 1,176-point k-mesh for the density of states): 10 s on 4 vCPUs (Intel Xeon).", "r²SCAN+SOC single point with density of states (5 atoms, 147 k-points, 1,176-point k-mesh for the density of states): 12 s on 16 vCPUs (Intel Xeon).", "Together these used 25 vCPU-minutes."]}}